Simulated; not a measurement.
{"defect": "a vacancy of O", "place": "3.4 Å into the amorphous SiO₂ from interface 2, the C face, (000-1), of 4H-SiC under nitrided SiO₂", "stack": "nitrided SiO₂ on the polar faces of 4H-SiC", "series": ["the O vacancy in a stack of nitrided SiO₂ on the polar faces of 4H-SiC, by its depth at interface 2, the C face, (000-1), of 4H-SiC under nitrided SiO₂"], "model": "The clean cell has 283 atoms and is 11.1 × 11.1 Å in the plane. It repeats 15 Å of 4H-SiC and 12 Å of amorphous SiO₂, with no vacuum. In the plane the 4H-SiC has r²SCAN's lattice constant (a = 3.078 Å). The film is one small, fully bonded network of about 2.3 g/cm³, which stands in for the glass. It has five N atoms near interface 1, but its band edges and permittivity are taken as the pure oxide's. Interface 1 has six Si–O and five Si–N bonds to the film, with one C adatom on three Si. Interface 2 has three C–Si and three C–O bonds to the film, with eight threefold N atoms in place of C. The cell is one of 48 networks that were annealed by switching bonds under a model of springs, with three H atoms on chosen sorts of site. The learned potential PET-MAD relaxed the lowest, and r²SCAN chose among eight for a low energy, a clean gap, a small field in the channel and a usual density. The cell was aged until 47 anneals and pushes with PET-MAD proposed nothing that r²SCAN put 0.01 eV lower. r²SCAN then relaxed its atoms and its period. A real interface has many local structures, and this is only one.", "method": "Plane-wave PAW DFT in our DFT code, with waves that fade out about a cutoff of 510 eV and end at 561, the one k-point (¼, ¼, ¼) and 0.01 eV of Gaussian smearing. The meta-GGA r²SCAN and the screened hybrid HSE06 each relaxed all the atoms, at a fixed lattice. The learned potential PET-MAD, which knows no charge, relaxed 48 starts near this site and proposed 10 forms. Rough neutral single points, and then the relaxed states' orbitals, suggested which charges could be stable with the Fermi level between about -1.6 and 4.7 eV on HSE06's scale below. No charge past ±4 was tried, nor past ±2 in a cell that differs from the clean one only by an O atom or an added H. r²SCAN relaxed the likeliest forms, and some that were built by rule, with the charge +2, +1 or 0. In each charge that it held, it also relaxed any new form among the lowest two that another learned potential found from those forms and 32 or more distortions. That search had two rounds, whose starts and forms are counted together, repeats included. The second had more and other distortions, and handed up to twice as many forms to r²SCAN. HSE06 relaxed the lowest of them and further starts, with the charge 0. Each charge's lowest state was then solved again, in every functional, with a free spin and a search for lower electronic states. A charge counts only if it stays at the defect. Its periodic images are removed by this study's own solution of Komsa and Pasquarello's model, with a Gaussian charge and a fitted dipole between layers of calculated permittivity, lined up at the far atoms. As a check, HSE06 relaxed each state again in a cell of twice the area, without that search. A layer's band edges are calculated apart, in the same functional on a k-mesh, and lined up by the potential at its inner atoms. They are the bulk material's, and lack a thin layer's confinement, though a monolayer's are those of the lone sheet. A crystal's have r²SCAN's shift from spin–orbit coupling, which nothing else has, and a glass's lie in the tails of its bands. No energy has vibrations or temperature.", "known_errors": "Against 10 measured levels of dangling bonds at Si and SiC under SiO₂, HSE06 was 0.58 eV off on average (28% of the gap). That failed our check, as it did no better between like cases than predicting no change. On Si its +1/0 levels were on average 0.31 eV too low (28%), and its 0/−1 levels 0.13 eV too high (12%). On SiC those of a C adatom over a second-layer C, which may not be the measured centre, were 2.01 eV too high (62%). On the hollow site, which was tried afterwards, its +1/0 level was 0.43 eV too low (13%), and its 0/−1 level 0.92 eV too high (28%). Against 46 measured levels of main-group defects in bulk crystals, placed in the middle of such stacks' channels, HSE06 gave a value for 43, and was 0.13 eV off on average (7% of the gap). That missed our marks, but beat predicting no change between like cases. Against 24 measured levels of transition metals placed likewise, HSE06 was 0.18 eV off on average (13% of the gap). That passed our check. Against 9 measured levels in insulators, which are less surely assigned, HSE06 gave a value for 7, and was 0.54 eV off on average (8% of the insulator's calculated gap), mostly too low. That missed our marks, but beat predicting no change between like cases. Against 36 measured valence offsets at insulators, HSE06 was 0.73 eV off on average (36% of their size), mostly too low. That missed our marks, but beat predicting no change between like cases. HSE06's isotropic hyperfine couplings were a median of 22% from 9 measured ones. That missed our marks, but beat predicting no change between like cases. A 4×4 k-mesh moved r²SCAN's formation energies of seven defects by up to 0.03 eV (about 1%) in a stack on Si that is 12 Å wide, and a Si vacancy's by 0.18 eV (about 5%) in one of 11 Å. The search for forms had one round unless the method says two, and it can miss a lower one, above all in a glass. After one round, a harder search put some charge over 0.1 eV lower in r²SCAN in 18 of 70 random defects, by 0.55 eV on average (19% of those formation energies) and up to 1.3. After two, a third round did so in 8 of 50 others, by 0.47 eV on average (23% of those formation energies) and up to 1.0. A state with fewer than two unpaired electrons had our DFT code's light search for lower electronic states, and its standard one lowered none of 180 such states. In 139 defects, VASP's r²SCAN levels on the same structures differed by 0.02 eV on average (0.8% of the first layer's HSE06 gap).", "notes": ["Other charges were tried only in r²SCAN, which gave none that HSE06 took up. This cell can't show a shallow level.", "The defect may have further levels in its own layer's wider gap, since a charge whose orbital lies in the bands of 4H-SiC can't be kept on it here."], "conventions": "Edges, levels and orbitals count from each functional's own valence edge of 4H-SiC, where that layer comes nearest to the defect. A formation energy has the Fermi level there, and exchanges atoms with O₂ molecules. Atoms keep their numbers in the clean stack. The near atoms' places count from the defect's centre, with z across the layers. Each is at its periodic image nearest that, so a bond may cross the cell's edge. An IAO charge is an atom's charge in our DFT code's intrinsic atomic orbitals.", "the_site_in_the_clean_stack_in_HSE06": {"atoms": [{"atom": "O248", "bonds_angstrom": ["Si 1.586", "Si 1.599"], "bond_angles_degrees": [141.4], "iao_charge": -0.93}], "distances_between_its_neighbours_angstrom": [3.01]}, "band_edges_eV": {"HSE06": {"4H-SiC": {"valence": 0.0, "conduction": 3.13}, "amorphous SiO₂": {"valence": -2.3, "conduction": 5.17}}, "HISS": {"4H-SiC": {"valence": 0.0, "conduction": 3.67}, "amorphous SiO₂": {"valence": -2.66, "conduction": 5.88}}, "TASK": {"4H-SiC": {"valence": 0.0, "conduction": 2.96}, "amorphous SiO₂": {"valence": -2.11, "conduction": 6.38}}, "r²SCAN": {"4H-SiC": {"valence": 0.0, "conduction": 2.6}, "amorphous SiO₂": {"valence": -1.87, "conduction": 4.49}}, "G₀W₀ from HSE06, in the bulk crystal, on HSE06's scale, with no like correction to the defect's levels": {"known_error": "G₀W₀'s edges aren't shown to be better than the hybrids'. It has no vertex terms or vibrations, its gap of Si is 1.41 eV, or 26% over the 1.12 measured at room temperature, and a start from r²SCAN made seven crystals' gaps 6 to 15% narrower.", "4H-SiC": {"valence": -0.68, "conduction": 3.01}}}, "lowest held charges as the Fermi level rises through the gap of 4H-SiC": {"HSE06": ["0"], "HISS": ["0"], "TASK": ["0"], "r²SCAN": ["0"]}, "charge_states": [{"charge": "0", "formation_energy_eV": {"HSE06": 4.81, "HISS": 5.24, "r²SCAN": 4.98}, "in_HSE06": {"net_spin_moment_mu_B": 0, "atoms": [{"atom": "Si191", "bonds_angstrom": {"O279": 1.612, "O265": 1.622, "O245": 1.632, "Si206": 2.357}, "bond_angles_degrees": [98.4, 106.1, 108.1, 108.1, 112.4, 122.8], "iao_charge": 1.38, "iao_charge_in_the_clean_stack": 1.84}, {"atom": "Si206", "bonds_angstrom": {"O244": 1.612, "O271": 1.624, "O230": 1.629, "Si191": 2.357}, "bond_angles_degrees": [105.3, 108.0, 108.3, 108.7, 108.9, 117.3], "iao_charge": 1.42, "iao_charge_in_the_clean_stack": 1.85}], "distances_across_the_defect_angstrom": {"Si191–Si206": 2.36}, "new_bonds_angstrom": {"Si191–Si206": 2.36}, "largest_move_of_a_host_atom_angstrom": {"within 5 Å": 0.6, "beyond": 0.19}, "included_correction_for_periodic_images_eV": 0.0, "near_atoms_angstrom": {"Si191": [-0.51, 0.74, -0.85], "Si206": [0.34, -1.33, -0.11], "O271": [1.33, -1.31, 1.19], "O265": [0.66, 1.82, -1.14], "O245": [-1.69, 1.55, -0.06], "O230": [-0.92, -2.32, 0.2], "O279": [-1.1, 0.25, -2.27], "O244": [1.22, -1.97, -1.3], "O242": [-2.79, -0.81, 1.26], "O274": [0.93, 2.89, 1.17], "Si192": [-2.03, -2.25, 1.36], "Si200": [1.31, 3.1, -0.4], "Si196": [2.72, -2.02, 1.58], "O233": [-1.22, -2.26, 2.75], "Si202": [-2.34, 3.01, 0.12], "Si215": [1.48, -2.72, -2.69], "Si214": [-1.78, 0.63, -3.67]}}, "change of HSE06's formation energy in a cell of twice the area, eV": 0.0}], "to_add_to_HSE06's_formation_energies_eV": {"with O from amorphous SiO₂ that is in equilibrium with the element Si": -4.29}, "charges_tried_and_not_held": {"r²SCAN": {"+2": "a hole lay in the stack's own filled states, wholly or in part", "+1": "a hole lay in the stack's own filled states, wholly or in part"}}, "agreement_of_the_functionals": {"formation_energies_of_one_sign": "1 of 1"}, "run_times": ["r²SCAN relaxation in our DFT code, 6 runs (282 to 283 atoms): 42 to 308 s each on 16 vCPUs (AMD EPYC, AMD EPYC 9755, Intel Xeon, Intel Xeon 6975P-C).", "search of the defect's forms with the learned potential PET-MAD, 2 runs (282 atoms): 544 to 557 s each on 16 vCPUs (Intel Xeon).", "r²SCAN single point with a search for lower states in our DFT code, 2 runs (282 to 283 atoms): 96 to 280 s each on 16 vCPUs (AMD EPYC, AMD EPYC 9755).", "r²SCAN rough single points on the proposed forms in our DFT code, 2 runs (282 atoms): 37 to 261 s each on 16 vCPUs (Intel Xeon, Intel Xeon 6975P-C).", "relaxations with a learned potential, and not DFT, 2 runs (282 atoms): 6 to 11 s each on one shared H100.", "HSE06 relaxation in our DFT code, 2 runs (282 to 283 atoms): 272 to 486 s each on 16 vCPUs (AMD EPYC, AMD EPYC 9755).", "HSE06 single point with a search for lower states in our DFT code (283 atoms): 34 s on one H100.", "HSE06 single point with a search for lower states in our DFT code (282 atoms): 477 s on 32 vCPUs (AMD EPYC).", "HISS single point with a search for lower states in our DFT code (282 atoms): 1,265 s on 32 vCPUs (AMD EPYC 9755).", "HISS single point with a search for lower states in our DFT code (283 atoms): 56 s on one H200.", "TASK single point with a search for lower states in our DFT code, 2 runs (282 to 283 atoms): 86 to 160 s each on 16 vCPUs (AMD EPYC, Intel Xeon).", "HSE06 relaxation in our DFT code (566 atoms): 36 s on one H200.", "HSE06 relaxation in our DFT code (565 atoms): 32 s on one H100."]}